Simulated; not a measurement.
{"formula": "ZnS", "space_group": "P6_3mc", "property": "Pockels effect", "method": {"name": "r²SCAN perturbation theory for χ⁽²⁾, the Raman tensors, the Born charges and the vibrations at Γ, in a clamped cell at 0 K and at low optical frequency", "program": "The DFT code, with our own scripts for combining those by Veithen, Gonze and Ghosez's formula", "known_error": "In our tests on ten bulk crystals with gaps over 1.5 eV in r²SCAN, a main entry was typically 16% from the measured one and 0.6 to 1.3 times it, but three or four times off against films of AlN and GaN, and other entries were rougher."}, "notes": ["r is in Voigt's notation, with x along a and z along c. Symmetry gives the entries that aren't listed, and all change sign in the inverted crystal.", "Each largest value is over all polarisations of the light and directions of the field. The field's sense, which isn't given, is the one that makes r positive, and its parts' signs follow that.", "A field E changes the refractive index n by −n³rE/2.", "The remaining notes are on the crystal's structure and ground state.", "The gap in r²SCAN is typically 20 to 30% too narrow, by our tests."], "structure": {"cell": {"a": 3.81, "c": 24.913}, "sites": [["Zn", "2a", 0, 0, 0], ["Zn", "2b", "1/3", "2/3", 0.1249], ["Zn", "2b", "1/3", "2/3", 0.3751], ["Zn", "2b", "1/3", "2/3", 0.75], ["S", "2a", 0, 0, 0.0937], ["S", "2b", "1/3", "2/3", 0.2186], ["S", "2b", "1/3", "2/3", 0.4688], ["S", "2b", "1/3", "2/3", 0.8438]], "relaxed_in": "r²SCAN", "starting_structure": "a measured one from the Crystallography Open Database"}, "values": {"largest_r_pm_per_V": 2.07, "largest_n3r_pm_per_V": 26.3, "largest_n3r_over_the_permittivity_along_the_field_pm_per_V": 3.06, "of_the_largest_r": {"light_polarised": "along c", "field": "along c", "electrons_part_pm_per_V": 1.56, "ions_part_pm_per_V": 0.51, "clamped_permittivity_along_the_field": 8.58, "vibrations_that_give_most": [{"frequency_cm-1": 273, "part_pm_per_V": 0.51, "kinetic_energy": "67% on S and 33% on Zn"}]}, "r_pm_per_V": {"r33": -2.07, "r13": 1.01, "r51": 1.0}, "electrons_parts_pm_per_V": {"r33": -1.56, "r13": 0.73, "r51": 0.73}, "ions_parts_pm_per_V": {"r33": -0.51, "r13": 0.27, "r51": 0.27}, "refractive_indices_for_light_polarised": {"across c": 2.327, "along c": 2.332}}, "measured": ["Measured on ZnS (hexagonal, P63mc): refractive index 2.35 (at 633 nm, in the basal plane).", "Measured on ZnS (phase not stated): refractive index 2.378 (single crystal, at 589.3 nm, along c, uniaxial (hexagonal) form).", "Measured on ZnS (α, P63mc): refractive index 2.354 (at 625 nm, in the basal plane, 298 K).", "Measured on ZnS (wurtzite, P63mc): refractive index 2.378 (at 589 nm, along c).", "Measured on ZnS (wurtzite, P63mc): refractive index 2.36 (at 589 nm, in the basal plane).", "Measured on ZnS (wurtzite, P63mc): refractive index 2.35 (single crystal, at 671 nm, along c, artificial crystals, microscope)."], "ground_state": {"method": "r²SCAN", "program": "dft", "energy_above_hull_meV_per_atom": 0, "magnetic_order": "none"}, "notes_on_the_results": {"notes": ["The electrons' response keeps r²SCAN's own gap, which is about 2.7 eV on its k-mesh, though a mesh can miss the band edges. The cell is clamped, as above its acoustic resonances, so the part that a piezoelectric strain adds is left out.", "The product n³r is largest for about the same light and field as r.", "The ratio of n³r to the clamped permittivity along the field is largest for about the same light and field as r."]}, "run_times": {"this_property": ["r²SCAN DFPT Raman tensors and χ⁽²⁾ with their ground state (16 atoms, 36 k-points, 200-point k-mesh for the density and further k-points of its own for the field's response): 6.7 min on 16 vCPUs (AMD EPYC).", "r²SCAN DFPT Γ-point phonons, permittivity and Born charges with their ground state (16 atoms, 98 k-points, further k-points of its own for the field's response): 97 s on 16 vCPUs (AMD EPYC).", "Together these used 2.2 vCPU-hours."]}}